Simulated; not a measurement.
{"formula": "Na2CuRhF8", "space_group": "C2/m", "property": "relaxed structure and formation energy", "method": {"name": "r²SCAN+U (U = 3 eV on Cu)", "program": "dft", "known_error": "On oxides, oxysalts and halides of mono- and divalent Cu in our tests, each left out of the fit of its elements' energies, it missed measured formation enthalpies by 0.02 eV per atom on average. Its competing phases and elements may have used any of our builds. Put on one zero, their energies agreed within 0.13 meV per atom in nine of ten, but about one magnetic run in fifty ended in another state."}, "notes": ["A learned potential took the relaxation's first steps, and DFT finished it. No distortion of lower symmetry was looked for, except any that an order of spins or orbitals brings, so the crystal may be unstable against one.", "The hull is built from a list of measured and predicted phases of these elements, in the same method. Most of those were relaxed by a learned potential and then loosely by DFT, which in a few left the potential's cell as it was.", "The energies of the metals with a U, and of O₂, F₂ and Cl₂, each have a shift that is fitted to measured formation enthalpies.", "A label such as F1 counts that element's sites, in the structure's order.", "The formation energy is relative to bcc Na, Cu's fitted energy, fcc Rh and F₂'s fitted energy.", "Our list of phases has no other structure of this formula, so none was compared.", "The calculation leaves out spin–orbit coupling, which is strong on Rh, and can change or remove the moments, and with them the order and any gap.", "r²SCAN+U can choose the wrong magnetic order, or give one to a crystal that really has none.", "Where Cu is beyond divalent, the gap and the moments can be false: r²SCAN with a U gave both to LaCuO₃, whose films are paramagnetic metals (Wang et al., arXiv:2504.07369, 2025)."], "caution": "Some of these results are doubtful; see the notes after them.", "structure": {"cell": {"a": 7.147, "b": 6.728, "c": 6.588, "beta": 92.45}, "sites": [["Na", "4i", 0.4865, 0, 0.2392], ["Cu", "2a", 0, 0, 0], ["Rh", "2c", 0, 0, 0.5], ["F", "4g", 0, 0.2715, 0], ["F", "4h", 0, 0.2814, 0.5], ["F", "4i", 0.1646, 0, 0.2684], ["F", "4i", 0.1909, 0, 0.7095]], "relaxed_in": "r²SCAN+U (U = 3 eV on Cu)", "before_relaxation": {"source": "a calculated one from the Alexandria database", "space_group": "P-1", "cell": {"a": 4.983, "b": 5.024, "c": 6.715, "alpha": 87.93, "beta": 87.78, "gamma": 85.82}, "sites": [["Na", "2i", 0.4854, 0.4844, 0.7589], ["Cu", "1a", 0, 0, 0], ["Rh", "1b", 0, 0, 0.5], ["F", "2i", 0.1614, 0.1495, 0.7354], ["F", "2i", 0.2049, 0.1845, 0.2939], ["F", "2i", 0.2648, 0.7254, 0.0004], ["F", "2i", 0.2745, 0.7064, 0.501]]}}, "values": {"formation_energy_eV_per_atom": -2.24, "energy_above_hull_meV_per_atom": 24, "band_gap_eV": 0.68, "gap_is_direct": false, "least_direct_gap_eV": 0.71, "density_g_per_cm3": 3.82, "volume_Å3_per_atom": 13.19, "magnetic_order": "ferromagnetic", "kind_of_order_is_decided_in_this_method": false, "net_moment_μB_per_formula_unit": 2.0, "dimensions_of_bonding": 3, "is_polar": false, "nearest_neighbours_Å": {"Cu–F": 1.83, "Rh–F": 1.89, "Na–F": 2.21}, "neighbours": {"Na": "6 F (2 at 2.21, 2 at 2.26 and 2 at 2.32 Å) [NaF₆ octahedron, angles 81 to 98°]", "Cu": "6 F (2 at 1.83, 2 at 2.08 and 2 at 2.40 Å, the nearest two 180° apart)", "Rh": "6 F (2 at 1.89, 2 at 1.90 and 2 at 1.97 Å) [RhF₆ octahedron, angles 83 to 97°]", "F1": "1 Cu at 1.83 Å and 2 Na at 2.21 Å", "F2": "1 Rh at 1.89 Å and 2 Na at 2.26 Å", "F3": "1 Rh at 1.97 Å, 1 Cu at 2.08 Å and 1 Na at 2.32 Å", "F4": "1 Rh at 1.90 Å, 1 Na at 2.32 Å and 1 Cu at 2.40 Å"}, "shortest_distances_of_other_pairs_Å": {"Na–Na": 3.17, "Cu–Rh": 3.29, "Na–Cu": 3.72, "Na–Rh": 3.78}, "lowest_mixture_of_other_formulas": [{"formula": "Na2RhF6", "space_group": "P4_2/mnm", "share_of_atoms": 0.75, "formation_energy_eV_per_atom": -2.392, "structure_is_by_analogy": true}, {"formula": "CuF2", "space_group": "P2_1/c", "share_of_atoms": 0.25, "formation_energy_eV_per_atom": -1.878, "structure_is_from": "the Materials Project"}], "energy_above_that_mixture_meV_per_atom": 24}, "notes_on_the_results": {"notes": ["Another state ties with parallel spins, which are shown by convention.", "The crystal's relaxation began in space group P-1 with 12 atoms in the primitive cell, and ended within 0.03 Å of the higher symmetry of space group C2/m.", "Through its 6 F, Na shares edges with 2 Na, and corners with 4 Cu and 4 Rh. Through its 6 F, Cu shares edges with 2 Rh, and corners with 8 Na. Through its 6 F, Rh shares edges with 2 Cu, and corners with 8 Na.", "The magnetic order is undecided, since the lowest states are too close to rank with confidence.", "Occupations of the d shells' natural orbitals, out of 1 for each spin, with U = 3 eV on Cu: Cu, majority 1.00, 0.99 × 3, 0.98 and minority 1.00 × 2, 0.99 × 2, 0.22.", "The electrons with a U may settle in several states, and this is the lowest that a search found in this cell.", "The band gap is indirect, from Γ to the zone-boundary point k = (0.5, 0.5, −0.5). Both edges of the gap belong to the minority spin. The least direct gap within one spin lies at Γ. Here k is in the reciprocal axes of the conventional cell.", "The crystal has moments on Rh, which has no U, and in our tests on such compounds the gap in r²SCAN+U was typically a third of HSE06's."]}, "run_times": {"relaxation_and_ground_state": ["The learned potential PET-MAD, first guess at the structure, which DFT may not use (12 atoms): 10 s on 4 vCPUs (AMD EPYC).", "r²SCAN+U single point, 5 runs (12 atoms): from 11 s (36 k-points, spin-polarised, light settings) to 30 s (64 k-points, spin-polarised) on 4 vCPUs (Intel Xeon), summing to 1.7 min.", "r²SCAN+U single point, 14 runs (spin-polarised): from 5 s (12 atoms, 120 k-points, light settings) to 40 s (24 atoms, 120 k-points) on 16 vCPUs, summing to 3.5 min.", "r²SCAN+U search for the lowest filling of the orbitals, 2 runs (12 atoms, spin-polarised, light settings): 21 s (18 k-points) and 46 s (20 k-points) on 4 vCPUs (Intel Xeon).", "r²SCAN+U relaxation, 6 runs (spin-polarised): from 10 s (12 atoms, 240 k-points, 2 steps) to 86 s (12 atoms, 126 k-points, 12 steps) on 16 vCPUs, summing to 4.5 min.", "r²SCAN+U single point with band energies, 2 runs (12 atoms, 240 k-points, spin-polarised): 10 s (bands at 69 k-points) and 43 s (bands at 396 k-points) on 16 vCPUs.", "Together these used 2.5 vCPU-hours."]}}